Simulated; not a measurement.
{"material": "amorphous Hf₀.₉B₀.₁O₁.₉₅ on GaN", "family": "amorphous insulators on GaN and silicon carbide", "design": {"channel": "GaN", "host": "Hf", "guest": "B", "share": 0.1, "nitrogen": 0}, "what": "one periodic stack of amorphous Hf₀.₉B₀.₁O₁.₉₅ and GaN(0001), with two interfaces", "formula": "Ga120Hf33B4H18N120O81", "method": "Quenched from the melt with the learned potential PET-MAD, and partly relaxed in r²SCAN with the channel's inner planes held. The barriers use this stack's line-up, HSE06 edges for the channel, and dielectric-dependent PBE0 edges for the vibrating glass. The channel is two mirrored halves, whose backs are capped with hydrogen and face each other across a gap.", "check_against_measurements": {"summary": "Barriers for holes were compared with 18 photoemission values from three groups, mostly of simple oxides on GaN. A change of insulator within one group's values was 0.63 eV off, against 1.03 eV for predicting no change, but among the metal oxides alone it was hardly better than predicting no change. Barriers for electrons failed the same check (1.6 eV off, no better than no change), and oxynitrides, the interface's own dipole and the other properties are unchecked.", "properties": {"barrier for holes": {"bar": "missed, with an error in a change of 0.63 eV, where 0.5 was allowed and predicting no change gives 1.03", "least_change_taken_as_resolved": "0.65 eV"}}, "failed": {"barrier for electrons": "an error in a change of 1.63 eV, against a bar of 0.50 and 1.60 for predicting no change"}}, "known_limit": "Against 12 measured cases on GaN and SiC, ten of this method's conduction edges were within about 0.8 eV, as often high as low. MgO's was about 3 eV too low, and that of an oxide of Al and Ti 1.5 eV too high. So a change in the barrier for electrons between insulators was no better than predicting none.", "caveats": ["By our own rule, a cell is partly crystallised if its cations' strongest Bragg peak is over half a perfect crystal's. Glassy ones have 0.15 to 0.4 of it, and some lie between.", "The hybrid's gaps of these glasses can miss those of real films by about 2 eV either way. Silica's is 9.9 eV against a measured 8.9 (Afanas'ev and Stesmans, 2000), and MgO's barriers on GaN are 2.3 eV for holes and 0.1 for electrons, against a measured 1.2 and 2.8 (Supardan and colleagues, 2019)."], "against_photoemission": "This very pair wasn't compared. In the check's HfO₂ on GaN, the barrier for holes is 0.31 eV above the median of 2 series of measurements (whose values span 1.3 eV). This design may miss by another amount.", "quench_ps": 13.8, "partly_crystallised": false, "strongest_bragg_peak_of_the_cations": 0.336, "barriers_ev": {"electrons": 1.82, "holes": 1.297}, "r2scan_gap_at_one_k_point_ev": 2.296, "largest_force_left_ev_angstrom": 0.112, "structure_from_learned_potential": {"lattice_angstrom": [[9.567, 5.524, 0.0], [-9.567, 5.524, 0.0], [0.0, 0.0, 44.457]], "sites_fractional": [["Ga", 0.9884, 0.4949, 0.6342], ["Ga", 0.167, 0.8306, 0.63], ["Ga", 0.0028, 0.0003, 0.6325], ["Ga", 0.1667, 0.3314, 0.6321], ["Ga", 0.3236, 0.6648, 0.6307], ["Ga", 0.3343, 0.1662, 0.6298], ["Ga", 0.4977, 0.5043, 0.6309], ["Ga", 0.6685, 0.8388, 0.6296], ["Ga", 0.4985, 0.9975, 0.6311], ["Ga", 0.6619, 0.3272, 0.63], ["Ga", 0.8293, 0.6611, 0.6312], ["Ga", 0.8295, 0.1609, 0.6334], ["N", 0.1563, 0.6582, 0.6163], ["N", 0.3328, 0.9991, 0.6159], ["N", 0.1674, 0.167, 0.6165], ["N", 0.3291, 0.5005, 0.617], ["N", 0.4956, 0.8286, 0.6173], ["N", 0.4984, 0.3373, 0.6169], ["N", 0.6663, 0.6696, 0.6169], ["N", 0.8375, 0.0009, 0.6166], ["N", 0.6665, 0.1629, 0.6163], ["N", 0.8266, 0.4958, 0.616], ["N", 0.9974, 0.8302, 0.6181], ["N", 0.9973, 0.3304, 0.6196], ["Ga", 0.1646, 0.6647, 0.5728], ["Ga", 0.3335, 0.9999, 0.5724], ["Ga", 0.1666, 0.1668, 0.5728], ["Ga", 0.3325, 0.4999, 0.5729], ["Ga", 0.4992, 0.8326, 0.5728], ["Ga", 0.5001, 0.3342, 0.5727], ["Ga", 0.6669, 0.667, 0.5728], ["Ga", 0.8348, 0.001, 0.5729], ["Ga", 0.6672, 0.1661, 0.5728], ["Ga", 0.8331, 0.4996, 0.5727], ["Ga", 0.9995, 0.8331, 0.5734], ["Ga", 0.9994, 0.3332, 0.5742], ["N", 0.0, 0.5, 0.5583], ["N", 0.1667, 0.8333, 0.5583], ["N", 0.0, 0.0, 0.5583], ["N", 0.1667, 0.3333, 0.5583], ["N", 0.3333, 0.6667, 0.5583], ["N", 0.3333, 0.1667, 0.5583], ["N", 0.5, 0.5, 0.5583], ["N", 0.6667, 0.8333, 0.5583], ["N", 0.5, 0.0, 0.5583], ["N", 0.6667, 0.3333, 0.5583], ["N", 0.8333, 0.6667, 0.5583], ["N", 0.8333, 0.1667, 0.5583], ["Ga", 0.0, 0.5, 0.5143], ["Ga", 0.1667, 0.8333, 0.5143], ["Ga", 0.0, 0.0, 0.5143], ["Ga", 0.1667, 0.3333, 0.5143], ["Ga", 0.3333, 0.6667, 0.5143], ["Ga", 0.3333, 0.1667, 0.5143], ["Ga", 0.5, 0.5, 0.5143], ["Ga", 0.6667, 0.8333, 0.5143], ["Ga", 0.5, 0.0, 0.5143], ["Ga", 0.6667, 0.3333, 0.5143], ["Ga", 0.8333, 0.6667, 0.5143], ["Ga", 0.8333, 0.1667, 0.5143], ["N", 0.1667, 0.6667, 0.4999], ["N", 0.3333, 1.0, 0.4999], ["N", 0.1667, 0.1667, 0.4999], ["N", 0.3333, 0.5, 0.4999], ["N", 0.5, 0.8333, 0.4999], ["N", 0.5, 0.3333, 0.4999], ["N", 0.6667, 0.6667, 0.4999], ["N", 0.8333, 1.0, 0.4999], ["N", 0.6667, 0.1667, 0.4999], ["N", 0.8333, 0.5, 0.4999], ["N", 0.0, 0.8333, 0.4999], ["N", 1.0, 0.3333, 0.4999], ["Ga", 0.1667, 0.6667, 0.4559], ["Ga", 0.3333, 1.0, 0.4559], ["Ga", 0.1667, 0.1667, 0.4559], ["Ga", 0.3333, 0.5, 0.4559], ["Ga", 0.5, 0.8333, 0.4559], ["Ga", 0.5, 0.3333, 0.4559], ["Ga", 0.6667, 0.6667, 0.4559], ["Ga", 0.8333, 1.0, 0.4559], ["Ga", 0.6667, 0.1667, 0.4559], ["Ga", 0.8333, 0.5, 0.4559], ["Ga", 0.0, 0.8333, 0.4559], ["Ga", 1.0, 0.3333, 0.4559], ["N", 0.0, 0.5, 0.4415], ["N", 0.1667, 0.8333, 0.4415], ["N", 0.0, 0.0, 0.4415], ["N", 0.1667, 0.3333, 0.4415], ["N", 0.3333, 0.6667, 0.4415], ["N", 0.3333, 0.1667, 0.4415], ["N", 0.5, 0.5, 0.4415], ["N", 0.6667, 0.8333, 0.4415], ["N", 0.5, 0.0, 0.4415], ["N", 0.6667, 0.3333, 0.4415], ["N", 0.8333, 0.6667, 0.4415], ["N", 0.8333, 0.1667, 0.4415], ["Ga", 0.0, 0.5, 0.3974], ["Ga", 0.1667, 0.8333, 0.3974], ["Ga", 0.0, 0.0, 0.3974], ["Ga", 0.1667, 0.3333, 0.3974], ["Ga", 0.3333, 0.6667, 0.3974], ["Ga", 0.3333, 0.1667, 0.3974], ["Ga", 0.5, 0.5, 0.3974], ["Ga", 0.6667, 0.8333, 0.3974], ["Ga", 0.5, 0.0, 0.3974], ["Ga", 0.6667, 0.3333, 0.3974], ["Ga", 0.8333, 0.6667, 0.3974], ["Ga", 0.8333, 0.1667, 0.3974], ["N", 0.1667, 0.6667, 0.383], ["N", 0.3333, 1.0, 0.383], ["N", 0.1667, 0.1667, 0.383], ["N", 0.3333, 0.5, 0.383], ["N", 0.5, 0.8333, 0.383], ["N", 0.5, 0.3333, 0.383], ["N", 0.6667, 0.6667, 0.383], ["N", 0.8333, 1.0, 0.383], ["N", 0.6667, 0.1667, 0.383], ["N", 0.8333, 0.5, 0.383], ["N", 0.0, 0.8333, 0.383], ["N", 1.0, 0.3333, 0.383], ["H", 0.3333, 1.0, 0.3601], ["H", 0.1667, 0.1667, 0.3601], ["H", 0.3333, 0.5, 0.3601], ["H", 0.5, 0.8333, 0.3601], ["H", 0.6667, 0.6667, 0.3601], ["H", 0.6667, 0.1667, 0.3601], ["H", 0.8333, 0.5, 0.3601], ["H", 0.0, 0.8333, 0.3601], ["H", 1.0, 0.3333, 0.3601], ["Ga", 0.0008, 0.5021, 0.0004], ["Ga", 0.169, 0.8333, 0.002], ["Ga", 0.0009, 0.0006, 0.9984], ["Ga", 0.1653, 0.3301, 0.0006], ["Ga", 0.3359, 0.669, 0.0003], ["Ga", 0.3304, 0.1638, 0.9991], ["Ga", 0.4997, 0.4962, 0.0018], ["Ga", 0.6706, 0.8303, 0.9997], ["Ga", 0.5022, 0.9998, 0.0005], ["Ga", 0.6668, 0.3326, 0.0003], ["Ga", 0.8339, 0.6636, 0.0031], ["Ga", 0.8372, 0.1719, 0.9984], ["N", 0.1692, 0.6662, 0.015], ["N", 0.3366, 0.0006, 0.0146], ["N", 0.1663, 0.1656, 0.0146], ["N", 0.3326, 0.4993, 0.0141], ["N", 0.5042, 0.834, 0.014], ["N", 0.4973, 0.3288, 0.0145], ["N", 0.6662, 0.664, 0.0154], ["N", 0.8338, 0.0017, 0.0129], ["N", 0.6681, 0.1649, 0.0143], ["N", 0.8335, 0.4968, 0.0156], ["N", 0.001, 0.8347, 0.0145], ["N", 0.0024, 0.3356, 0.0143], ["Ga", 0.167, 0.6663, 0.0587], ["Ga", 0.3343, 0.0008, 0.0585], ["Ga", 0.1667, 0.1664, 0.0583], ["Ga", 0.3329, 0.4998, 0.0584], ["Ga", 0.5008, 0.8337, 0.0582], ["Ga", 0.4995, 0.3321, 0.0583], ["Ga", 0.6664, 0.6666, 0.059], ["Ga", 0.8337, 0.0007, 0.0575], ["Ga", 0.6673, 0.1664, 0.0581], ["Ga", 0.8333, 0.4989, 0.059], ["Ga", 0.0005, 0.8345, 0.0585], ["Ga", 0.0001, 0.3334, 0.0582], ["N", 0.0, 0.5, 0.0728], ["N", 0.1667, 0.8333, 0.0728], ["N", 0.0, 0.0, 0.0728], ["N", 0.1667, 0.3333, 0.0728], ["N", 0.3333, 0.6667, 0.0728], ["N", 0.3333, 0.1667, 0.0728], ["N", 0.5, 0.5, 0.0728], ["N", 0.6667, 0.8333, 0.0728], ["N", 0.5, 0.0, 0.0728], ["N", 0.6667, 0.3333, 0.0728], ["N", 0.8333, 0.6667, 0.0728], ["N", 0.8333, 0.1667, 0.0728], ["Ga", 0.0, 0.5, 0.1168], ["Ga", 0.1667, 0.8333, 0.1168], ["Ga", 0.0, 0.0, 0.1168], ["Ga", 0.1667, 0.3333, 0.1168], ["Ga", 0.3333, 0.6667, 0.1168], ["Ga", 0.3333, 0.1667, 0.1168], ["Ga", 0.5, 0.5, 0.1168], ["Ga", 0.6667, 0.8333, 0.1168], ["Ga", 0.5, 0.0, 0.1168], ["Ga", 0.6667, 0.3333, 0.1168], ["Ga", 0.8333, 0.6667, 0.1168], ["Ga", 0.8333, 0.1667, 0.1168], ["N", 0.1667, 0.6667, 0.1312], ["N", 0.3333, 1.0, 0.1312], ["N", 0.1667, 0.1667, 0.1312], ["N", 0.3333, 0.5, 0.1312], ["N", 0.5, 0.8333, 0.1312], ["N", 0.5, 0.3333, 0.1312], ["N", 0.6667, 0.6667, 0.1312], ["N", 0.8333, 1.0, 0.1312], ["N", 0.6667, 0.1667, 0.1312], ["N", 0.8333, 0.5, 0.1312], ["N", 0.0, 0.8333, 0.1312], ["N", 1.0, 0.3333, 0.1312], ["Ga", 0.1667, 0.6667, 0.1753], ["Ga", 0.3333, 1.0, 0.1753], ["Ga", 0.1667, 0.1667, 0.1753], ["Ga", 0.3333, 0.5, 0.1753], ["Ga", 0.5, 0.8333, 0.1753], ["Ga", 0.5, 0.3333, 0.1753], ["Ga", 0.6667, 0.6667, 0.1753], ["Ga", 0.8333, 1.0, 0.1753], ["Ga", 0.6667, 0.1667, 0.1753], ["Ga", 0.8333, 0.5, 0.1753], ["Ga", 0.0, 0.8333, 0.1753], ["Ga", 1.0, 0.3333, 0.1753], ["N", 0.0, 0.5, 0.1897], ["N", 0.1667, 0.8333, 0.1897], ["N", 0.0, 0.0, 0.1897], ["N", 0.1667, 0.3333, 0.1897], ["N", 0.3333, 0.6667, 0.1897], ["N", 0.3333, 0.1667, 0.1897], ["N", 0.5, 0.5, 0.1897], ["N", 0.6667, 0.8333, 0.1897], ["N", 0.5, 0.0, 0.1897], ["N", 0.6667, 0.3333, 0.1897], ["N", 0.8333, 0.6667, 0.1897], ["N", 0.8333, 0.1667, 0.1897], ["Ga", 0.0, 0.5, 0.2337], ["Ga", 0.1667, 0.8333, 0.2337], ["Ga", 0.0, 0.0, 0.2337], ["Ga", 0.1667, 0.3333, 0.2337], ["Ga", 0.3333, 0.6667, 0.2337], ["Ga", 0.3333, 0.1667, 0.2337], ["Ga", 0.5, 0.5, 0.2337], ["Ga", 0.6667, 0.8333, 0.2337], ["Ga", 0.5, 0.0, 0.2337], ["Ga", 0.6667, 0.3333, 0.2337], ["Ga", 0.8333, 0.6667, 0.2337], ["Ga", 0.8333, 0.1667, 0.2337], ["N", 0.1667, 0.6667, 0.2481], ["N", 0.3333, 1.0, 0.2481], ["N", 0.1667, 0.1667, 0.2481], ["N", 0.3333, 0.5, 0.2481], ["N", 0.5, 0.8333, 0.2481], ["N", 0.5, 0.3333, 0.2481], ["N", 0.6667, 0.6667, 0.2481], ["N", 0.8333, 1.0, 0.2481], ["N", 0.6667, 0.1667, 0.2481], ["N", 0.8333, 0.5, 0.2481], ["N", 0.0, 0.8333, 0.2481], ["N", 1.0, 0.3333, 0.2481], ["H", 0.3333, 1.0, 0.271], ["H", 0.1667, 0.1667, 0.271], ["H", 0.3333, 0.5, 0.271], ["H", 0.5, 0.8333, 0.271], ["H", 0.6667, 0.6667, 0.271], ["H", 0.6667, 0.1667, 0.271], ["H", 0.8333, 0.5, 0.271], ["H", 0.0, 0.8333, 0.271], ["H", 1.0, 0.3333, 0.271], ["O", 0.0119, 0.2256, 0.9031], ["Hf", 0.3165, 0.9931, 0.9316], ["O", 0.5282, 0.9969, 0.8571], ["O", 0.2015, 0.7312, 0.7165], ["O", 0.2078, 0.3383, 0.674], ["O", 0.5005, 0.696, 0.7217], ["O", 0.3002, 0.1324, 0.846], ["O", 0.6647, 0.8006, 0.958], ["O", 0.4935, 0.8807, 0.8043], ["O", 0.8457, 0.7135, 0.9086], ["O", 0.3474, 0.1654, 0.6719], ["O", 0.4013, 0.8775, 0.9027], ["Hf", 0.5304, 0.8362, 0.9311], ["Hf", 0.1916, 0.4015, 0.8695], ["O", 0.6115, 0.4858, 0.8976], ["O", 0.0006, 0.9989, 0.8925], ["O", 0.8407, 0.614, 0.7981], ["O", 0.6562, 0.3177, 0.9599], ["B", 0.4924, 0.5541, 0.8398], ["Hf", 0.1892, 0.1657, 0.6972], ["O", 0.5058, 0.2052, 0.7901], ["Hf", 0.9204, 0.2562, 0.813], ["O", 0.8157, 0.4951, 0.851], ["Hf", 0.1729, 0.342, 0.7612], ["O", 0.5003, 0.9921, 0.9566], ["O", 0.7334, 0.9994, 0.7772], ["Hf", 0.7785, 0.6473, 0.8664], ["Hf", 0.6795, 0.4012, 0.8143], ["B", 0.2229, 0.7352, 0.6862], ["O", 0.1159, 0.6596, 0.8126], ["Hf", 0.0756, 0.5712, 0.7505], ["O", 0.625, 0.7409, 0.7803], ["Hf", 0.4512, 0.2907, 0.8833], ["O", 0.2869, 0.2527, 0.7794], ["O", 0.8902, 0.4972, 0.7354], ["O", 0.2591, 0.9588, 0.7942], ["O", 0.2327, 0.5912, 0.8534], ["O", 0.8087, 0.3027, 0.9045], ["O", 0.2858, 0.498, 0.7914], ["Hf", 0.4681, 0.3058, 0.7546], ["O", 0.3815, 0.4361, 0.8514], ["O", 0.6968, 0.8696, 0.6725], ["O", 0.0055, 0.526, 0.959], ["O", 0.3028, 0.0844, 0.7274], ["B", 0.7419, 0.9988, 0.6884], ["O", 0.6155, 0.5526, 0.8368], ["O", 0.496, 0.5538, 0.6717], ["O", 0.2805, 0.6536, 0.6739], ["O", 0.6986, 0.9957, 0.9105], ["O", 0.8138, 0.8128, 0.7288], ["Hf", 0.0308, 0.7912, 0.8029], ["Hf", 0.5428, 0.859, 0.7518], ["O", 0.8475, 0.2179, 0.9578], ["Hf", 0.1702, 0.1484, 0.8143], ["O", 0.0492, 0.9564, 0.8284], ["O", 0.5043, 0.9962, 0.6718], ["Hf", 0.9823, 0.3792, 0.9266], ["Hf", 0.3342, 0.5, 0.9358], ["O", 0.1747, 0.8282, 0.9607], ["O", 0.0407, 0.0262, 0.673], ["O", 0.0717, 0.7567, 0.76], ["Hf", 0.4827, 0.1275, 0.6967], ["Hf", 0.7434, 0.664, 0.7649], ["O", 0.3179, 0.7445, 0.766], ["Hf", 0.4365, 0.0696, 0.8248], ["Hf", 0.3147, 0.6686, 0.8102], ["O", 0.4962, 0.4926, 0.9596], ["Hf", 0.0307, 0.5745, 0.8559], ["Hf", 0.6644, 0.8719, 0.8175], ["O", 0.5977, 0.2824, 0.7263], ["Hf", 0.6662, 0.6277, 0.9341], ["Hf", 0.3331, 0.5214, 0.7002], ["O", 0.8272, 0.6494, 0.9618], ["O", 0.1958, 0.8212, 0.67], ["O", 0.3624, 0.6768, 0.9585], ["O", 0.0245, 0.3955, 0.7772], ["O", 0.9123, 0.8673, 0.78], ["O", 0.9928, 0.7459, 0.8542], ["O", 0.491, 0.6756, 0.8333], ["O", 0.4983, 0.167, 0.9096], ["O", 0.1396, 0.8519, 0.9083], ["Hf", 0.1349, 0.9519, 0.87], ["O", 0.807, 0.1225, 0.6743], ["O", 0.339, 0.3667, 0.7272], ["Hf", 0.1257, 0.15, 0.9274], ["O", 0.936, 0.4838, 0.6735], ["O", 0.3048, 0.3472, 0.9043], ["O", 0.1842, 0.4942, 0.9096], ["O", 0.0057, 0.0202, 0.9577], ["O", 0.0176, 0.1616, 0.7875], ["O", 0.5527, 0.2665, 0.8475], ["Hf", 0.0007, 0.6909, 0.9341], ["Hf", 0.672, 0.6947, 0.6968], ["O", 0.6636, 0.5466, 0.7252], ["O", 0.2904, 0.8979, 0.8573], ["O", 0.1689, 0.3314, 0.9578], ["O", 0.0591, 0.1551, 0.7315], ["O", 0.7576, 0.8312, 0.8581], ["O", 0.1013, 0.2286, 0.8438], ["O", 0.5923, 0.4652, 0.7801], ["O", 0.2954, 0.1302, 0.9582], ["O", 0.5102, 0.6603, 0.9127], ["O", 0.2598, 0.1057, 0.9019], ["B", 0.41, 0.9196, 0.8729], ["O", 0.0028, 0.5671, 0.9017], ["Hf", 0.2725, 0.9032, 0.7499], ["Hf", 0.8456, 0.0312, 0.8795], ["Hf", 0.6666, 0.1867, 0.9329], ["O", 0.7709, 0.2929, 0.8061], ["O", 0.7874, 0.6298, 0.6727], ["O", 0.6373, 0.2999, 0.6712], ["O", 0.1742, 0.4782, 0.7288], ["Hf", 0.886, 0.9995, 0.7516], ["O", 0.4723, 0.9795, 0.7344], ["Hf", 0.7761, 0.4598, 0.6985], ["O", 0.8034, 0.0692, 0.8373], ["O", 0.7256, 0.9859, 0.7197], ["O", 0.9931, 0.3771, 0.8502]]}, "structure_after_r2scan": {"lattice_angstrom": [[9.567, 5.524, 0.0], [-9.567, 5.524, 0.0], [0.0, 0.0, 44.457]], "sites_fractional": [["Ga", 0.9896, 0.4966, 0.6338], ["Ga", 0.1679, 0.8318, 0.63], ["Ga", 0.0039, 0.0018, 0.6324], ["Ga", 0.1681, 0.3328, 0.6321], ["Ga", 0.3246, 0.6663, 0.6308], ["Ga", 0.3353, 0.1674, 0.6299], ["Ga", 0.4989, 0.5061, 0.631], ["Ga", 0.6695, 0.8404, 0.6297], ["Ga", 0.4995, 0.9995, 0.6309], ["Ga", 0.6631, 0.3287, 0.63], ["Ga", 0.83, 0.6622, 0.631], ["Ga", 0.8305, 0.1626, 0.6331], ["N", 0.1577, 0.6599, 0.6162], ["N", 0.3336, 0.0005, 0.6158], ["N", 0.1688, 0.1685, 0.6165], ["N", 0.3303, 0.5021, 0.617], ["N", 0.4966, 0.8301, 0.6173], ["N", 0.4994, 0.3387, 0.6169], ["N", 0.6672, 0.6714, 0.6168], ["N", 0.8384, 0.0023, 0.6164], ["N", 0.6676, 0.1646, 0.6161], ["N", 0.8272, 0.4971, 0.6159], ["N", 0.9985, 0.8314, 0.6181], ["N", 0.9987, 0.3318, 0.6195], ["Ga", 0.1648, 0.665, 0.5728], ["Ga", 0.3336, 0.0002, 0.5724], ["Ga", 0.1668, 0.1671, 0.5729], ["Ga", 0.3326, 0.5001, 0.573], ["Ga", 0.4993, 0.8328, 0.5729], ["Ga", 0.5002, 0.3344, 0.5728], ["Ga", 0.6671, 0.6673, 0.5728], ["Ga", 0.8349, 0.0012, 0.5729], ["Ga", 0.6674, 0.1664, 0.5727], ["Ga", 0.8331, 0.4998, 0.5727], ["Ga", 0.9996, 0.8333, 0.5734], ["Ga", 0.9996, 0.3333, 0.5742], ["N", 0.0, 0.5, 0.5583], ["N", 0.1667, 0.8333, 0.5583], ["N", 0.0, 0.0, 0.5583], ["N", 0.1667, 0.3333, 0.5583], ["N", 0.3333, 0.6667, 0.5583], ["N", 0.3333, 0.1667, 0.5583], ["N", 0.5, 0.5, 0.5583], ["N", 0.6667, 0.8333, 0.5583], ["N", 0.5, 0.0, 0.5583], ["N", 0.6667, 0.3333, 0.5583], ["N", 0.8333, 0.6667, 0.5583], ["N", 0.8333, 0.1667, 0.5583], ["Ga", 0.0, 0.5, 0.5143], ["Ga", 0.1667, 0.8333, 0.5143], ["Ga", 0.0, 0.0, 0.5143], ["Ga", 0.1667, 0.3333, 0.5143], ["Ga", 0.3333, 0.6667, 0.5143], ["Ga", 0.3333, 0.1667, 0.5143], ["Ga", 0.5, 0.5, 0.5143], ["Ga", 0.6667, 0.8333, 0.5143], ["Ga", 0.5, 0.0, 0.5143], ["Ga", 0.6667, 0.3333, 0.5143], ["Ga", 0.8333, 0.6667, 0.5143], ["Ga", 0.8333, 0.1667, 0.5143], ["N", 0.1667, 0.6667, 0.4999], ["N", 0.3333, 1.0, 0.4999], ["N", 0.1667, 0.1667, 0.4999], ["N", 0.3333, 0.5, 0.4999], ["N", 0.5, 0.8333, 0.4999], ["N", 0.5, 0.3333, 0.4999], ["N", 0.6667, 0.6667, 0.4999], ["N", 0.8333, 1.0, 0.4999], ["N", 0.6667, 0.1667, 0.4999], ["N", 0.8333, 0.5, 0.4999], ["N", 0.0, 0.8333, 0.4999], ["N", 1.0, 0.3333, 0.4999], ["Ga", 0.1667, 0.6667, 0.4559], ["Ga", 0.3333, 1.0, 0.4559], ["Ga", 0.1667, 0.1667, 0.4559], ["Ga", 0.3333, 0.5, 0.4559], ["Ga", 0.5, 0.8333, 0.4559], ["Ga", 0.5, 0.3333, 0.4559], ["Ga", 0.6667, 0.6667, 0.4559], ["Ga", 0.8333, 1.0, 0.4559], ["Ga", 0.6667, 0.1667, 0.4559], ["Ga", 0.8333, 0.5, 0.4559], ["Ga", 0.0, 0.8333, 0.4559], ["Ga", 1.0, 0.3333, 0.4559], ["N", 0.0, 0.5, 0.4415], ["N", 0.1667, 0.8333, 0.4415], ["N", 0.0, 0.0, 0.4415], ["N", 0.1667, 0.3333, 0.4415], ["N", 0.3333, 0.6667, 0.4415], ["N", 0.3333, 0.1667, 0.4415], ["N", 0.5, 0.5, 0.4415], ["N", 0.6667, 0.8333, 0.4415], ["N", 0.5, 0.0, 0.4415], ["N", 0.6667, 0.3333, 0.4415], ["N", 0.8333, 0.6667, 0.4415], ["N", 0.8333, 0.1667, 0.4415], ["Ga", 0.0, 0.5, 0.3974], ["Ga", 0.1667, 0.8333, 0.3974], ["Ga", 0.0, 0.0, 0.3974], ["Ga", 0.1667, 0.3333, 0.3974], ["Ga", 0.3333, 0.6667, 0.3974], ["Ga", 0.3333, 0.1667, 0.3974], ["Ga", 0.5, 0.5, 0.3974], ["Ga", 0.6667, 0.8333, 0.3974], ["Ga", 0.5, 0.0, 0.3974], ["Ga", 0.6667, 0.3333, 0.3974], ["Ga", 0.8333, 0.6667, 0.3974], ["Ga", 0.8333, 0.1667, 0.3974], ["N", 0.1667, 0.6667, 0.383], ["N", 0.3333, 1.0, 0.383], ["N", 0.1667, 0.1667, 0.383], ["N", 0.3333, 0.5, 0.383], ["N", 0.5, 0.8333, 0.383], ["N", 0.5, 0.3333, 0.383], ["N", 0.6667, 0.6667, 0.383], ["N", 0.8333, 1.0, 0.383], ["N", 0.6667, 0.1667, 0.383], ["N", 0.8333, 0.5, 0.383], ["N", 0.0, 0.8333, 0.383], ["N", 1.0, 0.3333, 0.383], ["H", 0.3333, 1.0, 0.3601], ["H", 0.1667, 0.1667, 0.3601], ["H", 0.3333, 0.5, 0.3601], ["H", 0.5, 0.8333, 0.3601], ["H", 0.6667, 0.6667, 0.3601], ["H", 0.6667, 0.1667, 0.3601], ["H", 0.8333, 0.5, 0.3601], ["H", 0.0, 0.8333, 0.3601], ["H", 1.0, 0.3333, 0.3601], ["Ga", 0.0011, 0.5022, 0.0001], ["Ga", 0.1692, 0.8332, 0.0017], ["Ga", 0.0015, 0.0011, 0.9979], ["Ga", 0.1659, 0.3303, 0.0003], ["Ga", 0.3362, 0.6687, 1.0], ["Ga", 0.3308, 0.1636, 0.9987], ["Ga", 0.5003, 0.4961, 0.0013], ["Ga", 0.6711, 0.8305, 0.9995], ["Ga", 0.5024, 0.9996, 0.0003], ["Ga", 0.6669, 0.3323, 0.9997], ["Ga", 0.8341, 0.6636, 0.0028], ["Ga", 0.8377, 0.1726, 0.9981], ["N", 0.1698, 0.6664, 0.0148], ["N", 0.3369, 0.0006, 0.0144], ["N", 0.1669, 0.1658, 0.0144], ["N", 0.3335, 0.4993, 0.0139], ["N", 0.5045, 0.8338, 0.0139], ["N", 0.4979, 0.3289, 0.0142], ["N", 0.6666, 0.664, 0.0152], ["N", 0.8346, 0.0022, 0.0127], ["N", 0.6686, 0.1651, 0.0141], ["N", 0.8336, 0.4966, 0.0154], ["N", 0.0013, 0.8349, 0.0143], ["N", 0.003, 0.336, 0.0141], ["Ga", 0.167, 0.6663, 0.0585], ["Ga", 0.3344, 0.0008, 0.0583], ["Ga", 0.1667, 0.1664, 0.0581], ["Ga", 0.3329, 0.4997, 0.0582], ["Ga", 0.5008, 0.8337, 0.0581], ["Ga", 0.4995, 0.3321, 0.0581], ["Ga", 0.6664, 0.6666, 0.0588], ["Ga", 0.8338, 0.0009, 0.0573], ["Ga", 0.6673, 0.1665, 0.058], ["Ga", 0.8332, 0.4989, 0.0588], ["Ga", 0.0004, 0.8345, 0.0583], ["Ga", 0.0002, 0.3336, 0.0581], ["N", 0.0, 0.5, 0.0728], ["N", 0.1667, 0.8333, 0.0728], ["N", 0.0, 0.0, 0.0728], ["N", 0.1667, 0.3333, 0.0728], ["N", 0.3333, 0.6667, 0.0728], ["N", 0.3333, 0.1667, 0.0728], ["N", 0.5, 0.5, 0.0728], ["N", 0.6667, 0.8333, 0.0728], ["N", 0.5, 0.0, 0.0728], ["N", 0.6667, 0.3333, 0.0728], ["N", 0.8333, 0.6667, 0.0728], ["N", 0.8333, 0.1667, 0.0728], ["Ga", 0.0, 0.5, 0.1168], ["Ga", 0.1667, 0.8333, 0.1168], ["Ga", 0.0, 0.0, 0.1168], ["Ga", 0.1667, 0.3333, 0.1168], ["Ga", 0.3333, 0.6667, 0.1168], ["Ga", 0.3333, 0.1667, 0.1168], ["Ga", 0.5, 0.5, 0.1168], ["Ga", 0.6667, 0.8333, 0.1168], ["Ga", 0.5, 0.0, 0.1168], ["Ga", 0.6667, 0.3333, 0.1168], ["Ga", 0.8333, 0.6667, 0.1168], ["Ga", 0.8333, 0.1667, 0.1168], ["N", 0.1667, 0.6667, 0.1312], ["N", 0.3333, 1.0, 0.1312], ["N", 0.1667, 0.1667, 0.1312], ["N", 0.3333, 0.5, 0.1312], ["N", 0.5, 0.8333, 0.1312], ["N", 0.5, 0.3333, 0.1312], ["N", 0.6667, 0.6667, 0.1312], ["N", 0.8333, 1.0, 0.1312], ["N", 0.6667, 0.1667, 0.1312], ["N", 0.8333, 0.5, 0.1312], ["N", 0.0, 0.8333, 0.1312], ["N", 1.0, 0.3333, 0.1312], ["Ga", 0.1667, 0.6667, 0.1753], ["Ga", 0.3333, 1.0, 0.1753], ["Ga", 0.1667, 0.1667, 0.1753], ["Ga", 0.3333, 0.5, 0.1753], ["Ga", 0.5, 0.8333, 0.1753], ["Ga", 0.5, 0.3333, 0.1753], ["Ga", 0.6667, 0.6667, 0.1753], ["Ga", 0.8333, 1.0, 0.1753], ["Ga", 0.6667, 0.1667, 0.1753], ["Ga", 0.8333, 0.5, 0.1753], ["Ga", 0.0, 0.8333, 0.1753], ["Ga", 1.0, 0.3333, 0.1753], ["N", 0.0, 0.5, 0.1897], ["N", 0.1667, 0.8333, 0.1897], ["N", 0.0, 0.0, 0.1897], ["N", 0.1667, 0.3333, 0.1897], ["N", 0.3333, 0.6667, 0.1897], ["N", 0.3333, 0.1667, 0.1897], ["N", 0.5, 0.5, 0.1897], ["N", 0.6667, 0.8333, 0.1897], ["N", 0.5, 0.0, 0.1897], ["N", 0.6667, 0.3333, 0.1897], ["N", 0.8333, 0.6667, 0.1897], ["N", 0.8333, 0.1667, 0.1897], ["Ga", 0.0, 0.5, 0.2337], ["Ga", 0.1667, 0.8333, 0.2337], ["Ga", 0.0, 0.0, 0.2337], ["Ga", 0.1667, 0.3333, 0.2337], ["Ga", 0.3333, 0.6667, 0.2337], ["Ga", 0.3333, 0.1667, 0.2337], ["Ga", 0.5, 0.5, 0.2337], ["Ga", 0.6667, 0.8333, 0.2337], ["Ga", 0.5, 0.0, 0.2337], ["Ga", 0.6667, 0.3333, 0.2337], ["Ga", 0.8333, 0.6667, 0.2337], ["Ga", 0.8333, 0.1667, 0.2337], ["N", 0.1667, 0.6667, 0.2481], ["N", 0.3333, 1.0, 0.2481], ["N", 0.1667, 0.1667, 0.2481], ["N", 0.3333, 0.5, 0.2481], ["N", 0.5, 0.8333, 0.2481], ["N", 0.5, 0.3333, 0.2481], ["N", 0.6667, 0.6667, 0.2481], ["N", 0.8333, 1.0, 0.2481], ["N", 0.6667, 0.1667, 0.2481], ["N", 0.8333, 0.5, 0.2481], ["N", 0.0, 0.8333, 0.2481], ["N", 1.0, 0.3333, 0.2481], ["H", 0.3333, 1.0, 0.271], ["H", 0.1667, 0.1667, 0.271], ["H", 0.3333, 0.5, 0.271], ["H", 0.5, 0.8333, 0.271], ["H", 0.6667, 0.6667, 0.271], ["H", 0.6667, 0.1667, 0.271], ["H", 0.8333, 0.5, 0.271], ["H", 0.0, 0.8333, 0.271], ["H", 1.0, 0.3333, 0.271], ["O", 0.0127, 0.2262, 0.9028], ["Hf", 0.3159, 0.991, 0.9313], ["O", 0.5339, 0.996, 0.8572], ["O", 0.203, 0.7328, 0.7164], ["O", 0.2107, 0.3402, 0.6738], ["O", 0.5023, 0.6975, 0.7213], ["O", 0.3019, 0.1351, 0.8461], ["O", 0.6651, 0.8004, 0.9578], ["O", 0.4931, 0.8913, 0.8044], ["O", 0.8466, 0.7134, 0.9081], ["O", 0.3493, 0.1665, 0.6718], ["O", 0.4031, 0.8784, 0.9026], ["Hf", 0.5303, 0.835, 0.931], ["Hf", 0.1941, 0.4048, 0.8689], ["O", 0.6116, 0.4872, 0.8966], ["O", 0.0029, 0.001, 0.8919], ["O", 0.8408, 0.6154, 0.7972], ["O", 0.6566, 0.3165, 0.9594], ["B", 0.4939, 0.5597, 0.8393], ["Hf", 0.1909, 0.1674, 0.6972], ["O", 0.5062, 0.2053, 0.7897], ["Hf", 0.9225, 0.2584, 0.8129], ["O", 0.8161, 0.4968, 0.8502], ["Hf", 0.1736, 0.3434, 0.7611], ["O", 0.5008, 0.9906, 0.9566], ["O", 0.7344, 0.0025, 0.7774], ["Hf", 0.7773, 0.647, 0.8661], ["Hf", 0.6804, 0.4019, 0.8139], ["B", 0.2241, 0.7364, 0.6861], ["O", 0.114, 0.6574, 0.8113], ["Hf", 0.0775, 0.5725, 0.7509], ["O", 0.6215, 0.7456, 0.7804], ["Hf", 0.4517, 0.2882, 0.883], ["O", 0.2876, 0.2548, 0.7791], ["O", 0.8955, 0.4958, 0.7346], ["O", 0.2597, 0.9606, 0.7942], ["O", 0.2334, 0.5942, 0.853], ["O", 0.8087, 0.3008, 0.904], ["O", 0.2861, 0.503, 0.7908], ["Hf", 0.4681, 0.306, 0.7547], ["O", 0.3826, 0.441, 0.8505], ["O", 0.6997, 0.8721, 0.6724], ["O", 0.0062, 0.5261, 0.9587], ["O", 0.3045, 0.0869, 0.7274], ["B", 0.7445, 0.0018, 0.6881], ["O", 0.6175, 0.5595, 0.8359], ["O", 0.4981, 0.5571, 0.6715], ["O", 0.2812, 0.6545, 0.6737], ["O", 0.6988, 0.9958, 0.9108], ["O", 0.8117, 0.8164, 0.7292], ["Hf", 0.0305, 0.7927, 0.8024], ["Hf", 0.5459, 0.8624, 0.7511], ["O", 0.8484, 0.218, 0.9575], ["Hf", 0.1733, 0.1507, 0.8144], ["O", 0.0513, 0.9588, 0.8281], ["O", 0.5065, 0.999, 0.6714], ["Hf", 0.9828, 0.3795, 0.9262], ["Hf", 0.3351, 0.4992, 0.9353], ["O", 0.1743, 0.8282, 0.9604], ["O", 0.0436, 0.0292, 0.6727], ["O", 0.0735, 0.7594, 0.7596], ["Hf", 0.4847, 0.1287, 0.6969], ["Hf", 0.7396, 0.6672, 0.7654], ["O", 0.3229, 0.7495, 0.7657], ["Hf", 0.4399, 0.0681, 0.8241], ["Hf", 0.3151, 0.6723, 0.8099], ["O", 0.4977, 0.4922, 0.9592], ["Hf", 0.0316, 0.5765, 0.8555], ["Hf", 0.6613, 0.8793, 0.8182], ["O", 0.5987, 0.2857, 0.7262], ["Hf", 0.6677, 0.6282, 0.9338], ["Hf", 0.3347, 0.5232, 0.7003], ["O", 0.8274, 0.6494, 0.9615], ["O", 0.1967, 0.8222, 0.6699], ["O", 0.3623, 0.675, 0.9583], ["O", 0.0244, 0.3941, 0.7768], ["O", 0.9126, 0.8688, 0.7798], ["O", 0.9938, 0.7469, 0.8536], ["O", 0.4914, 0.6812, 0.8331], ["O", 0.4999, 0.166, 0.9089], ["O", 0.1401, 0.8501, 0.9077], ["Hf", 0.1357, 0.9522, 0.8695], ["O", 0.8097, 0.1252, 0.6739], ["O", 0.3409, 0.3688, 0.7269], ["Hf", 0.1268, 0.1505, 0.9267], ["O", 0.9369, 0.4871, 0.6728], ["O", 0.3057, 0.3466, 0.9037], ["O", 0.1857, 0.4947, 0.9092], ["O", 0.0084, 0.0203, 0.9572], ["O", 0.0191, 0.1624, 0.7873], ["O", 0.5544, 0.2667, 0.8472], ["Hf", 0.001, 0.6904, 0.9336], ["Hf", 0.6745, 0.697, 0.6969], ["O", 0.6699, 0.5515, 0.7253], ["O", 0.2952, 0.9013, 0.857], ["O", 0.1701, 0.3321, 0.9575], ["O", 0.0605, 0.1566, 0.7313], ["O", 0.7567, 0.8343, 0.8585], ["O", 0.1038, 0.2331, 0.843], ["O", 0.5914, 0.4661, 0.7799], ["O", 0.2978, 0.1304, 0.9579], ["O", 0.5105, 0.6601, 0.9123], ["O", 0.2607, 0.104, 0.9017], ["B", 0.4141, 0.9211, 0.8728], ["O", 0.0019, 0.5656, 0.9013], ["Hf", 0.2741, 0.9046, 0.7499], ["Hf", 0.8458, 0.0321, 0.8796], ["Hf", 0.6669, 0.1844, 0.9324], ["O", 0.7722, 0.2943, 0.8056], ["O", 0.7878, 0.6315, 0.6724], ["O", 0.6401, 0.3017, 0.6711], ["O", 0.1767, 0.4813, 0.7289], ["Hf", 0.8878, 0.0035, 0.7521], ["O", 0.4735, 0.9818, 0.7336], ["Hf", 0.7785, 0.4619, 0.6985], ["O", 0.8067, 0.073, 0.8374], ["O", 0.727, 0.99, 0.7194], ["O", 0.9944, 0.3802, 0.8498]]}, "definitions": "The barrier for holes is the channel's valence edge less the insulator's, and that for electrons is the insulator's conduction edge less the channel's. By our own rule, the glass's valence edge passes over one filled level for every 20 anions, which in oxides usually puts it 0.2 to 0.7 eV under the highest, and with nitrogen can put it further. Its conduction edge passes over up to as many empty levels that are spread over fewer than ten atoms.", "run_times": ["r²SCAN and HSE06 on the channel's crystal (4 atoms): 11 s on 16 vCPUs (Intel Xeon).", "melt, quench and vibrations of the glass with PET-MAD, 6 runs (103 atoms): 1,745 to 2,161 s each on 4 vCPUs (AMD EPYC).", "r²SCAN relaxation of the glass in the DFT code, 6 runs (103 atoms): 133 to 695 s each on 16 vCPUs (AMD EPYC, Intel Xeon).", "levels of the glass in the DFT code, once with HSE06 and twice with dielectric-dependent PBE0, 6 runs (103 atoms): 471 to 980 s each on 16 vCPUs (AMD EPYC).", "melt and quench of the insulator on the channel with PET-MAD, 10 runs (286 atoms): 1,378 to 2,727 s each on 16 vCPUs (AMD EPYC, Intel Xeon).", "r²SCAN relaxation of the stack in the DFT code, 10 runs (376 atoms): 336 to 963 s each on 16 vCPUs (AMD EPYC, Intel Xeon)."]}